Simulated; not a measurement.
{"formula": "Ga5As3S3", "space_group": "Pmm2", "property": "Seebeck coefficient against doping and temperature", "of": {"carriers": "electrons"}, "method": {"name": "Boltzmann equation at a constant relaxation time, on r²SCAN's bands with spin–orbit coupling", "program": "The DFT code and BoltzTraP2 26.3.1", "known_error": "In our only tests with gaps over 1 eV in r²SCAN, on three oxides and TiCoSb, whose gaps reach 2.2 eV, it fell short of all 14 measured coefficients, typically by a third. Our checks add no k-points between the lines that a note describes, so a value can occasionally be off by several times what they show, above all where many bands cross near an edge, as in a supercell."}, "notes": ["Each mass is that of one parabolic band with as many electrons and the same conductivity or Seebeck coefficient.", "The values without an axis are for grains of all orientations side by side.", "While one sign of carrier conducts, the coefficient depends on how the relaxation time changes with energy, and not on its length. The second set of values has scattering in proportion to the density of states, which in doped crystals missed measurements by more, nearly always falling short, and sometimes had the wrong sign.", "Doping only moves the Fermi level in the static crystal's bands, which is crude at 10²¹ per cm³. Phonon drag and polarons are left out, and whether the crystal can be so doped or so heated isn't calculated.", "The remaining notes are on the crystal's structure and ground state.", "The gap in r²SCAN is typically 20 to 30% too narrow, by our tests."], "caution": "Some of these results are doubtful; see the notes after them.", "structure": {"cell": {"a": 3.884, "b": 11.606, "c": 5.577}, "sites": [["Ga", "1a", 0, 0, 0], ["Ga", "2g", 0, 0.3454, 0.0274], ["Ga", "2h", 0.5, 0.1748, 0.5042], ["As", "1c", 0.5, 0, 0.2597], ["As", "2g", 0, 0.1767, 0.7627], ["S", "1b", 0, 0.5, 0.7964], ["S", "2h", 0.5, 0.3401, 0.2738]], "relaxed_in": "r²SCAN", "starting_structure": "a calculated one, made by putting other elements into a structure from the Materials Project or the Crystallography Open Database and relaxing it with the learned potential PET-OMat"}, "values": {"net_doping_per_cm3": [1e+18, 1e+19, 1e+20, 1e+21], "seebeck_coefficient_microvolt_per_K": {"300 K": [-271, -122, -51, null], "600 K": [-400, -222, -103, null], "900 K": [-487, -299, -152, null]}, "seebeck_coefficient_with_scattering_by_density_of_states_microvolt_per_K": {"300 K": [-208, -46, -14, null], "600 K": [-300, -120, -26, null], "900 K": [-370, -182, -48, null]}, "seebeck_coefficient_by_axis_microvolt_per_K": {"a": {"300 K": [-274, -126, -56, null], "600 K": [-410, -233, -116, null], "900 K": [-506, -318, -172, null]}, "b": {"300 K": [-266, -114, -43, null], "600 K": [-386, -207, -86, null], "900 K": [-466, -277, -129, null]}, "c": {"300 K": [-271, -122, -48, null], "600 K": [-397, -218, -93, null], "900 K": [-476, -286, -132, null]}}, "conductivity_over_relaxation_time_1e18_per_ohm_m_s": {"300 K": [0.16, 1.5, 11, null], "600 K": [0.14, 1.3, 10, null], "900 K": [0.12, 1.1, 9.1, null]}, "conductivity_over_relaxation_time_by_axis_1e18_per_ohm_m_s": {"a": {"300 K": [0.2, 1.9, 15, null], "600 K": [0.18, 1.7, 15, null], "900 K": [0.16, 1.6, 14, null]}, "b": {"300 K": [0.13, 1.2, 7.0, null], "600 K": [0.1, 0.96, 6.4, null], "900 K": [0.081, 0.77, 5.6, null]}, "c": {"300 K": [0.15, 1.4, 9.5, null], "600 K": [0.13, 1.2, 8.7, null], "900 K": [0.1, 0.98, 7.6, null]}}, "undoped_seebeck_coefficient_microvolt_per_K": {"600 K": -247, "900 K": -199}, "undoped_seebeck_coefficient_with_scattering_by_density_of_states_microvolt_per_K": {"600 K": -883, "900 K": -544}, "undoped_seebeck_coefficient_by_axis_microvolt_per_K": {"a": {"600 K": 164, "900 K": 64}, "b": {"600 K": -1200, "900 K": -849}, "c": {"600 K": -628, "900 K": -466}}, "undoped_conductivity_over_relaxation_time_1e18_per_ohm_m_s": {"600 K": 1.5e-05, "900 K": 0.0017}, "undoped_conductivity_over_relaxation_time_by_axis_1e18_per_ohm_m_s": {"a": {"600 K": 2.7e-05, "900 K": 0.0031}, "b": {"600 K": 7.3e-06, "900 K": 0.00076}, "c": {"600 K": 1.1e-05, "900 K": 0.0012}}, "undoped_carriers_of_each_sign_per_cm3": {"600 K": 68000000000000.0, "900 K": 9300000000000000.0}, "fermi_level_above_the_conduction_band_bottom_eV": {"300 K": [-0.01, 0.09, 0.27, null], "600 K": [-0.09, 0.04, 0.25, null], "900 K": [-0.21, -0.03, 0.21, null]}, "conductivity_mass_in_electron_masses": {"300 K": [0.17, 0.19, 0.27, null], "600 K": [0.21, 0.22, 0.28, null], "900 K": [0.24, 0.25, 0.31, null]}, "seebeck_mass_in_electron_masses": {"300 K": [0.17, 0.21, 0.37, null], "600 K": [0.24, 0.27, 0.4, null], "900 K": [0.32, 0.34, 0.45, null]}, "highest_power_factor_over_relaxation_time_1e10_W_per_m_K2_s": {"300 K": 3.8, "600 K": 13, "900 K": 29}, "doping_at_that_power_factor_per_cm3": {"300 K": 4e+20, "600 K": 6e+20, "900 K": 7e+20}, "seebeck_coefficient_at_that_power_factor_microvolt_per_K": {"300 K": -37, "600 K": -59, "900 K": -86}, "with_a_coefficient_of_at_least_100_microvolt_per_K": {"highest_power_factor_over_relaxation_time_1e10_W_per_m_K2_s": {"300 K": 2.6, "600 K": 11, "900 K": 27}, "doping_at_that_power_factor_per_cm3": {"300 K": 2e+19, "600 K": 1e+20, "900 K": 4e+20}, "seebeck_coefficient_at_that_power_factor_microvolt_per_K": {"300 K": -101, "600 K": -101, "900 K": -101}}, "gap_of_these_bands_eV": 1.29}, "ground_state": {"method": "r²SCAN", "program": "dft", "energy_above_hull_meV_per_atom": 20, "magnetic_order": "none"}, "notes_on_the_results": {"notes": ["The bands have a gap of 1.29 eV, against a gap of 1.30 eV without spin–orbit coupling.", "Within 0.3 eV of their bottom, the conduction bands have minima at Γ (one valley) and at the zone-boundary point k = (0, 0.5, 0.5) (one valley, 0.12 eV higher). Here k is in the reciprocal axes of the conventional cell. Valleys with a barrier of under 15 meV between them count as one. Where two bands cross, the interpolation can make the crossing look like a valley.", "The sums count the calculated bands' states within 1.2 eV of the band edges, with BoltzTraP2's limit on the Fermi function's argument (fd._FD_XMAX) set to 60. For the second set, our script finds the mean squared velocity at each energy in bins of 0.005 meV, on up to eight randomly shifted k-meshes.", "BoltzTraP2 interpolated the bands from 767 k-points that symmetry leaves distinct, and misses further points near the edges by about 1 meV. The crystal's lattice planes lie up to 11.6 Å apart, so each k-point near a band edge was put on a line of 16 across the zone, at right angles to those planes. As a check, the sums were repeated with lines of half as many, and with a Fourier series that is smoother from one line to the next, each time with other random shifts. That changes the given tables of Seebeck coefficients and conductivities by 1% or less, with a coefficient's size taken as at least 86 μV/K and at most 500.", "The undoped values hang on the gap, and the coefficient above all on the assumption that electrons and holes have the same relaxation time. At 600 and 900 K they hold only for a perfect crystal, since a real one's defects can outnumber so few carriers. At 300 K so few carriers cross the gap that they aren't given.", "A null Seebeck coefficient at one doping is where the Fermi level would lie over 0.5 eV beyond the gap, which wasn't calculated.", "The highest power factor is sought among the dopings of 10¹⁷ to 10²¹ per cm³ that give the coefficient the carriers' own sign, and leave the Fermi level within 0.5 eV of the gap. At 600 and 900 K it is still rising at one of those limits. At 300, 600 and 900 K its coefficient is under 100 μV/K in size, so the carriers' own conduction of heat would leave a poor thermoelectric."]}, "run_times": {"this_property": ["r²SCAN+SOC single point with band energies, 4 runs (11 atoms, 32 k-points): from 18 s (bands at 42 k-points) to 1.7 min (bands at 170 k-points) on 16 vCPUs, summing to 3.5 min.", "r²SCAN+SOC single point with band energies, 2 runs (11 atoms, 32 k-points): 1.9 min (bands at 204 k-points) and 2.8 min (bands at 203 k-points) on 16 vCPUs (Intel Xeon).", "BoltzTraP2, band interpolation and Boltzmann transport, 3 runs (11 atoms, 16 bands): from 36 s to 48 s (both of those: 767 irreducible k-points) on 4 vCPUs (AMD EPYC), summing to 2.2 min.", "BoltzTraP2, band interpolation and search for valleys (11 atoms, 16 bands, 366 irreducible k-points): 11 s on 4 vCPUs (AMD EPYC).", "Together these used 2.3 vCPU-hours."]}}